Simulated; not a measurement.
{"formula": "Sr2Ag2ZrS5", "space_group": "C2/m", "property": "Seebeck coefficient against doping and temperature", "of": {"carriers": "holes"}, "method": {"name": "Boltzmann equation at a constant relaxation time, on r²SCAN's bands with spin–orbit coupling", "program": "The DFT code and BoltzTraP2 26.3.1", "known_error": "In our tests on 18 doped crystals with gaps under 1 eV in r²SCAN, it missed 76 measured coefficients by 24 μV/K in the median, and nine in ten by under 100. Our checks add no k-points between the lines that a note describes, so a value can occasionally be off by several times what they show, above all where many bands cross near an edge, as in a supercell."}, "notes": ["Each mass is that of one parabolic band with as many holes and the same conductivity or Seebeck coefficient. Those are of the holes alone, and count the undoped crystal's own among them.", "The values without an axis are for grains of all orientations side by side. In so low a symmetry the axes are the conductivity's principal ones, which are found anew at each doping and temperature.", "While one sign of carrier conducts, the coefficient depends on how the relaxation time changes with energy, and not on its length. The second set of values has scattering in proportion to the density of states, which in doped crystals missed measurements by more, nearly always falling short, and sometimes had the wrong sign.", "The highest power factor is sought among the dopings of 10¹⁷ to 10²¹ per cm³ that give the coefficient the carriers' own sign, and leave the Fermi level within 0.5 eV of the gap.", "Doping only moves the Fermi level in the static crystal's bands, which is crude at 10²¹ per cm³. Phonon drag and polarons are left out, and whether the crystal can be so doped or so heated isn't calculated.", "The remaining notes are on the crystal's structure and ground state.", "r²SCAN puts Cu's and Ag's filled d levels too high, so such a compound's gap is typically 0.6 to 1.1 eV too narrow, and can close."], "caution": "Some of these results are doubtful; see the notes after them.", "values": {"net_doping_per_cm3": [1e+18, 1e+19, 1e+20, 1e+21], "seebeck_coefficient_microvolt_per_K": {"300 K": [456, 262, 101, 26], "600 K": [506, 357, 175, 63], "900 K": [-20, 336, 237, 105]}, "seebeck_coefficient_with_scattering_by_density_of_states_microvolt_per_K": {"300 K": [401, 209, 54, -34], "600 K": [451, 291, 108, -26], "900 K": [-13, 273, 156, 2]}, "seebeck_coefficient_by_axis_microvolt_per_K": {"best conducting": {"300 K": [454, 261, 99, 24], "600 K": [486, 354, 172, 59], "900 K": [-132, 294, 232, 100]}, "second": {"300 K": [458, 265, 104, 29], "600 K": [550, 363, 181, 60], "900 K": [334, 415, 240, 100]}, "third": {"300 K": [453, 259, 98, 30], "600 K": [472, 356, 176, 95], "900 K": [18, 313, 258, 152]}}, "conductivity_over_relaxation_time_1e18_per_ohm_m_s": {"300 K": [0.044, 0.43, 3.8, 18], "600 K": [0.038, 0.35, 3.2, 16], "900 K": [0.17, 0.3, 2.4, 15]}, "conductivity_over_relaxation_time_by_axis_1e18_per_ohm_m_s": {"best conducting": {"300 K": [0.075, 0.73, 6.4, 28], "600 K": [0.064, 0.59, 5.3, 26], "900 K": [0.34, 0.52, 4.0, 23]}, "second": {"300 K": [0.044, 0.43, 3.9, 21], "600 K": [0.038, 0.37, 3.4, 19], "900 K": [0.1, 0.3, 2.6, 16]}, "third": {"300 K": [0.012, 0.12, 1.0, 4.5], "600 K": [0.01, 0.095, 0.85, 4.6], "900 K": [0.056, 0.089, 0.69, 4.7]}}, "undoped_seebeck_coefficient_microvolt_per_K": {"300 K": -86, "600 K": -86, "900 K": -108}, "undoped_seebeck_coefficient_with_scattering_by_density_of_states_microvolt_per_K": {"300 K": 40, "600 K": -18, "900 K": -89}, "undoped_seebeck_coefficient_by_axis_microvolt_per_K": {"best conducting": {"300 K": -243, "600 K": -206, "900 K": -212}, "second": {"300 K": 304, "600 K": 247, "900 K": 182}, "third": {"300 K": 60, "600 K": 48, "900 K": 85}}, "undoped_conductivity_over_relaxation_time_1e18_per_ohm_m_s": {"300 K": 1.3e-05, "600 K": 0.013, "900 K": 0.17}, "undoped_conductivity_over_relaxation_time_by_axis_1e18_per_ohm_m_s": {"best conducting": {"300 K": 2.6e-05, "600 K": 0.027, "900 K": 0.36}, "second": {"300 K": 8.7e-06, "600 K": 0.008, "900 K": 0.091}, "third": {"300 K": 4.8e-06, "600 K": 0.0046, "900 K": 0.055}}, "undoped_carriers_of_each_sign_per_cm3": {"300 K": 140000000000000.0, "600 K": 1.7e+17, "900 K": 2.5e+18}, "fermi_level_below_the_valence_band_top_eV": {"300 K": [-0.07, -0.01, 0.09, 0.3], "600 K": [-0.21, -0.09, 0.05, 0.28], "900 K": [-0.29, -0.19, -0.01, 0.24]}, "conductivity_mass_in_electron_masses": {"300 K": [0.65, 0.66, 0.74, 1.6], "600 K": [0.8, 0.8, 0.89, 1.7], "900 K": [1.1, 1.1, 1.2, 1.9]}, "seebeck_mass_in_electron_masses": {"300 K": [0.75, 0.75, 0.78, 0.87], "600 K": [0.8, 0.8, 0.83, 1.1], "900 K": [0.92, 0.92, 0.95, 1.3]}, "highest_power_factor_over_relaxation_time_1e10_W_per_m_K2_s": {"300 K": 4.1, "600 K": 9.9, "900 K": 17}, "doping_at_that_power_factor_per_cm3": {"300 K": 5e+19, "600 K": 1e+20, "900 K": 4e+20}, "seebeck_coefficient_at_that_power_factor_microvolt_per_K": {"300 K": 139, "600 K": 152, "900 K": 148}, "gap_of_these_bands_eV": 0.61}, "structure": {"cell": {"a": 13.024, "b": 3.895, "c": 10.285, "beta": 120.18}, "sites": [["Ag", "4i", 0.3496, 0, 0.5842], ["Sr", "4i", 0.1546, 0, 0.7418], ["Zr", "2a", 0, 0, 0], ["S", "2d", 0, 0.5, 0.5], ["S", "4i", 0.1716, 0, 0.2697], ["S", "4i", 0.3933, 0, 0.0571]], "relaxed_in": "r²SCAN", "starting_structure": "a calculated one, made by putting other elements into a structure from the Materials Project or the Crystallography Open Database and relaxing it with the learned potential PET-OMat"}, "ground_state": {"method": "r²SCAN", "program": "dft", "energy_above_hull_meV_per_atom": 13, "magnetic_order": "none"}, "notes_on_the_results": {"notes": ["The undoped crystal's own electrons and holes change the coefficient by 10 μV/K or more up to 10¹⁸ per cm³ at 600 K and up to 10¹⁹ at 900 K, and the second set's often at heavier doping and lower temperature too. Those values, of which some even have their sign reversed, hang on the gap, and on giving electrons and holes the same relaxation time. r²SCAN usually makes a gap too narrow. HSE06 gives these bands a gap of 1.16 eV.", "The bands have a gap of 0.61 eV, against a gap of 0.61 eV without spin–orbit coupling.", "Within 0.3 eV of their top, the valence bands have maxima at Γ (one valley).", "The sums count the calculated bands' states within 1.2 eV of the band edges, with BoltzTraP2's limit on the Fermi function's argument (fd._FD_XMAX) set to 60. For the second set, our script finds the mean squared velocity at each energy in bins of 0.005 meV, on up to eight randomly shifted k-meshes.", "BoltzTraP2 interpolated the bands from 518 k-points that symmetry leaves distinct, and misses further points near the edges by about 1 meV. The crystal's lattice planes lie up to 8.9 Å apart, so each k-point near a band edge was put on a line of 12 across the zone, at right angles to those planes. As a check, the sums were repeated with lines of half as many, and with a Fourier series that is smoother from one line to the next, each time with other random shifts. That changes the given tables of Seebeck coefficients and conductivities by 3% or less, with a coefficient's size taken as at least 86 μV/K and at most 500.", "The undoped values hang on the gap, and the coefficient above all on the assumption that electrons and holes have the same relaxation time. At 300 K the two sets disagree even in its sign, so the bands alone don't settle it. At 300 K they hold only for a perfect crystal, since a real one's defects can outnumber so few carriers."]}, "run_times": {"this_property": ["r²SCAN+SOC single point with band energies, 3 runs (10 atoms, 108 k-points): from 23 s (bands at 122 k-points) to 74 s (bands at 96 k-points) on 16 vCPUs, summing to 2.2 min.", "r²SCAN+SOC single point with band energies, 2 runs (10 atoms, 108 k-points): 1.7 min (bands at 141 k-points) and 3.0 min (bands at 142 k-points) on 16 vCPUs (Intel Xeon).", "BoltzTraP2, band interpolation and Boltzmann transport, 3 runs (10 atoms, 8 bands): from 15 s to 20 s (both of those: 518 irreducible k-points) on 4 vCPUs (AMD EPYC), summing to 52 s.", "BoltzTraP2, band interpolation and search for valleys (10 atoms, 8 bands, 241 irreducible k-points): 3 s on 4 vCPUs (AMD EPYC).", "Together these used 1.9 vCPU-hours."]}}